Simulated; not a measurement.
{"formula": "ZrP2", "space_group": "Pnma", "property": "orbital make-up of the electronic states", "method": {"name": "r²SCAN, with Löwdin's projections of the states", "program": "our DFT code", "known_error": "In our tests on 61 crystals, our DFT code and VASP agreed within 0.05 eV on a centre and 1 point on a share nine times in ten, but another choice of orbitals often changes a share by 10 to 60% of itself, and typically moves a centre by 0.1 eV, or by 0.3 for an early metal's d and 0.7 for a metal's p."}, "notes": ["Our DFT code projects the states on free atoms' orbitals, made orthogonal by Löwdin's method, and our own script averages over energy, so counts and shares are approximate.", "A shell's centre is the mean energy of the middle 80% of its filled states, over all its element's atoms, and its marks are the means around their 10% and 90% points. Its count includes its share of the bonds, so a formally empty shell has one too.", "Energies are from the Fermi level, and states are counted down to −17 eV. A shell may have gaps between its marks, so its centre is a mean and needn't be a level. Weight in a distant band can pull a mark far out, and the centre too.", "Densities of states are of both spins, and are converged to about 5%, except beside narrow peaks and in dips. Those at the Fermi level are averaged over about 0.1 eV, so beside a steep edge they take in its tail.", "The rest of the states lies in shells that aren't named, such as most elements' outer s, or in no orbital, as between the atoms. Most metals' empty p shells aren't projected on, so their neighbours' counts and shares take in part of that weight."], "structure": {"cell": {"a": 6.516, "b": 3.527, "c": 8.793}, "sites": [["Zr", "4c", 0.2185, 0.25, 0.1623], ["P", "4c", 0.097, 0.25, 0.8545], ["P", "4c", 0.108, 0.25, 0.4606]], "relaxed_in": "r²SCAN", "starting_structure": "a measured one from the Crystallography Open Database"}, "values": {"filled_shells": {"Zr 4d": {"electrons_per_atom": 3.1, "centre_eV": -3.71, "lower_mark_eV": -9.5, "upper_mark_eV": -1.4}, "P 3p": {"electrons_per_atom": 3.5, "centre_eV": -4.03, "lower_mark_eV": -8.1, "upper_mark_eV": -1.6}}, "states_at_the_fermi_level_per_eV_per_atom": 0.13, "mean_states_per_eV_per_atom_in_ranges_from_the_fermi_level": {"−1.5 to 0 eV": 0.22, "−0.3 to 0 eV": 0.11, "0 to 0.3 eV": 0.16, "0 to 1.5 eV": 0.42}, "shares_at_the_fermi_level_percent": {"Zr 4d": 47, "P 3p": 38, "the rest": 14}, "states_at_the_fermi_level_per_eV_per_atom_of_its_element": {"Zr 4d": 0.18, "P 3p": 0.073}}, "ground_state": {"method": "r²SCAN", "program": "our DFT code", "energy_above_hull_meV_per_atom": 0, "magnetic_order": "none"}, "notes_on_the_results": {"notes": ["Within 1.5 eV of the Fermi level the density of states, per eV and atom and averaged over about 0.1 eV, is highest (0.78) at +1.40 eV. Within 1.5 eV of the Fermi level it is lowest (0.10) at −0.30 eV."]}, "run_times": {"this_property": ["Our DFT code, r²SCAN single point with density of states (12 atoms, 240 k-points, 1,520-point k-mesh for the density of states): 14 s on 16 vCPUs (AMD EPYC)."]}}